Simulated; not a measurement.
{"formula": "AgTe3", "space_group": "Im-3m", "property": "electron–phonon coupling and superconductivity", "method": {"name": "An attempt at harmonic phonons and their coupling to the electrons by linear response in r²SCAN, without spin–orbit coupling, and then at the isotropic Eliashberg equations, with an assumed μ* of 0.13, the conventional value (arXiv:cond-mat/9604124), which we take at the phonons' root mean square energy", "program": "dft", "known_error": "In our tests, several metals that have been made had an imaginary phonon in PBEsol, and of the 48 that didn't, three had one in r²SCAN."}, "notes": ["The second relaxation and the linear response have no dispersion forces.", "The remaining notes are on the crystal's structure and ground state.", "The measured crystal that matches it was made under high pressure, and may be only metastable at normal pressure."], "caution": "Some of these results are doubtful; see the notes after them.", "structure": {"cell": {"a": 6.074}, "sites": [["Ag", "2a", 0, 0, 0], ["Te", "6b", 0, 0.5, 0.5]], "relaxed_in": "r²SCAN+rVV10", "starting_structure": "a measured one from the Crystallography Open Database"}, "values": {"electron_phonon_coupling_lambda": null, "superconducting_temperature_K": null}, "ground_state": {"method": "r²SCAN+rVV10", "program": "dft", "energy_above_hull_meV_per_atom": 11, "magnetic_order": "none"}, "notes_on_the_results": {"notes": ["No value is given. In r²SCAN it has an imaginary harmonic phonon, of 11.2i meV at q = (0.25, 0.25, 0) in the reciprocal axes of the cell that is given. The crystal may distort, or be held by its atoms' own motion, or the functional may be wrong. In that phonon, Te has 100% of the atoms' mean square displacement. Of the mean square motion between Te and its nearest neighbours (Ag and Te), 52% is along the bonds and the rest across them. There were 2 runs, in which the phonons' mesh, the k-points and the Fermi surface's mesh stood for supercells of the following widths. At 16, 32 and 95 Å, some phonons came out imaginary between the calculated wavevectors, and λ was 1.29. At 21, 42 and 116 Å, a calculated phonon was imaginary, at 11.2i meV. The last run that gave numbers is the one at 16, 32 and 95 Å.", "The run's numbers follow all the same. They may be far off.", "The DFT code relaxed the crystal again in r²SCAN, where its volume is 1.9% larger. Linear response gave its harmonic phonons and their coupling to the electrons, on a mesh that stands for a supercell 16 Å wide. The electrons' smearing of 0.4 eV, with which the phonons were calculated, can hide a weak charge-density wave. For the sums over the Fermi surface, the phonons and their coupling were interpolated onto a much denser mesh.", "Coupling: λ = 1.29, with 0.60 states per eV per atom at r²SCAN's Fermi level. The phonons that couple have a logarithmic mean of 7.4 meV and a root mean square of 8.4 meV, so λ⟨ω²⟩ = 90 meV². That product goes inversely as the mass of the atoms that move, so it weighs light atoms most, and compares the strength of scattering only between crystals of like masses. The highest phonon is 13.9 meV.", "Phonons under 7.4 meV give half of λ. By wavevector, the 35% of the zone that couples most strongly gives half. The three lowest of the 12 branches give 33%. By the atoms that move, Ag gives 0.32 and Te gives 0.96.", "Transition: the isotropic Eliashberg equations give 7.7 K with an assumed repulsion of μ* = 0.13 at the phonons' root mean square energy, 8.9 K with 0.10 and 6.7 K with 0.16. McMillan's formula gives 7.5 K, and Allen and Dynes's 8.1 K.", "The anisotropic equations, which let the gap vary over the Fermi surface as it can in a clean crystal, and follow the density of states away from the Fermi level, give 8.6 K. At a quarter of that temperature, the middle 90% of the states at the Fermi level have gaps of 1.01 to 1.91 meV, a spread of 62% of their mean.", "The coupling makes the electrons 1 + λ = 2.29 times as heavy, and with that their heat capacity over the temperature is γ = 12.89 mJ/(mol K²) per formula unit. The bands alone give a plasma energy of E = 6.7 eV and a Fermi speed of v = 0.90 × 10⁶ m/s, in the mean over directions. Without defects, the London penetration depth is then ħc√(1 + λ)/E = 45 nm. Mitrović's fit gives a superconducting gap of Δ = 1.38 meV for the isotropic transition, and so a coherence length of ħv/(πΔ(1 + λ)) = 60 nm.", "With an eighth of the points on the mesh for the Fermi surface, λ comes out within 1%, and the transition 0.4 K lower. The full mesh's density of states is within 3% of the converged one. These numbers are from the run at 16, 32 and 95 Å. The phonons were calculated directly at none of the wavevectors that would double the primitive cell, so an instability there could be missed. The usual correction of the interpolated phonons, from a finer mesh of k-points, couldn't be had, so they are interpolated plainly, which can put λ a fifth or more off.", "The remaining notes are on the crystal's structure and ground state.", "The crystal's relaxation began in space group R3m with 4 atoms in the primitive cell, and ended within 0.03 Å of the higher symmetry of space group Im-3m."]}, "run_times": {"this_property": ["r²SCAN single point (4 atoms, 5×5×5 k-mesh): 4 s on 4 vCPUs (AMD EPYC).", "r²SCAN relaxation, 2 runs (4 atoms): 7 s (7×7×7 k-mesh, 4 steps) and 10 s (13×13×13 k-mesh, 3 steps) on 4 vCPUs (AMD EPYC).", "r²SCAN DFPT electron–phonon coupling with its ground state, Boltzmann resistivity and Eliashberg equations (4 atoms, 6×6×6 k-mesh, 3×3×3 q-mesh, 18×18×18 fine k- and q-mesh): 3.0 min on 16 vCPUs (AMD EPYC).", "r²SCAN DFPT electron–phonon coupling with its ground state, Boltzmann resistivity and Eliashberg equations, stopped early after an imaginary phonon (4 atoms, 8×8×8 k-mesh, 4×4×4 q-mesh): 49 s on 60 vCPUs (Intel Xeon).", "Together these used 99 vCPU-minutes."]}}